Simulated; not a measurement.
{"formula": "Hf2PS2", "space_group": "R-3m", "property": "orbital make-up of the electronic states", "method": {"name": "r²SCAN+rVV10, with Löwdin's projections of the states", "program": "our DFT code", "known_error": "In our tests on 61 crystals, our DFT code and VASP agreed within 0.05 eV on a centre and 1 point on a share nine times in ten, but another choice of orbitals often changes a share by 10 to 60% of itself, and typically moves a centre by 0.1 eV, or by 0.3 for an early metal's d and 0.7 for a metal's p."}, "notes": ["Our DFT code projects the states on free atoms' orbitals, made orthogonal by Löwdin's method, and our own script averages over energy, so counts and shares are approximate.", "A shell's centre is the mean energy of the middle 80% of its filled states, over all its element's atoms, and its marks are the means around their 10% and 90% points. Its count includes its share of the bonds, so a formally empty shell has one too.", "Energies are from the Fermi level, and states are counted down to −17 eV. A shell may have gaps between its marks, so its centre is a mean and needn't be a level. Weight in a distant band can pull a mark far out, and the centre too.", "Densities of states are of both spins, and are converged to about 5%, except beside narrow peaks and in dips. Those at the Fermi level are averaged over about 0.1 eV, so beside a steep edge they take in its tail.", "The rest of the states lies in shells that aren't named, such as most elements' outer s, or in no orbital, as between the atoms. Most metals' empty p shells aren't projected on, so their neighbours' counts and shares take in part of that weight.", "These states are calculated without spin–orbit coupling, which would split Hf 5d."], "structure": {"cell": {"a": 3.636, "c": 26.733}, "sites": [["Hf", "6c", 0, 0, 0.3911], ["P", "3a", 0, 0, 0], ["S", "6c", 0, 0, 0.222]], "relaxed_in": "r²SCAN+rVV10", "starting_structure": "a calculated one from the Alexandria database"}, "values": {"filled_shells": {"Hf 5d": {"electrons_per_atom": 2.9, "centre_eV": null, "lower_mark_eV": null, "upper_mark_eV": -1.3}, "P 3p": {"electrons_per_atom": 3.9, "centre_eV": -4.5, "lower_mark_eV": -6.4, "upper_mark_eV": -2.3}, "S 3p": {"electrons_per_atom": 4.5, "centre_eV": -3.74, "lower_mark_eV": -5.4, "upper_mark_eV": -2.3}}, "states_at_the_fermi_level_per_eV_per_atom": 0.27, "mean_states_per_eV_per_atom_in_ranges_from_the_fermi_level": {"−1.5 to 0 eV": 0.16, "−0.3 to 0 eV": 0.24, "0 to 0.3 eV": 0.39, "0 to 1.5 eV": 0.38}, "shares_at_the_fermi_level_percent": {"Hf 5d": 69, "S 3p": 19, "P 3p": 5, "the rest": 6}, "states_at_the_fermi_level_per_eV_per_atom_of_its_element": {"Hf 5d": 0.46, "P 3p": 0.073, "S 3p": 0.13}}, "ground_state": {"method": "r²SCAN+rVV10", "program": "our DFT code", "energy_above_hull_meV_per_atom": 37, "magnetic_order": "none"}, "notes_on_the_results": {"notes": ["Part of Hf 5d lies far down, among the s bands, which pull its lower mark down to −11.1 eV, and can pull its centre too, which comes out at −4.58 eV, so neither is given as a value.", "Within 1.5 eV of the Fermi level the density of states, per eV and atom and averaged over about 0.1 eV, is highest (0.77) at the upper end of that range. Within 1.5 eV of the Fermi level it is lowest (0.067) at −1.10 eV."]}, "run_times": {"this_property": ["Our DFT code, r²SCAN+rVV10 single point with density of states (5 atoms, 11×11×11 k-mesh, 21×21×21 k-mesh for the density of states): 21 s on 16 vCPUs (AMD EPYC)."]}}